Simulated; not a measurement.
{"formula": "Ba2CaMgAl2F14", "space_group": "C2/c", "property": "elastic stiffness", "method": {"name": "r²SCAN, from the stresses under strains of about 1% with the atoms relaxed, at 0 K", "program": "dft", "known_error": "In our tests of r²SCAN on semiconductors and insulators without moments, the bulk modulus was typically 6% from the measured one (167 crystals), and the shear modulus 4%, mostly too high (57)."}, "notes": ["The constants are the independent ones, in Voigt's notation, with x along a and y in the plane of a and b.", "The first three moduli are a polycrystal's, as Hill's means of Reuss's and Voigt's bounds, and they give the sound speeds and the Debye temperature. The hydrostatic bulk modulus is a single crystal's, in the limit of zero pressure. The minimum conductivity is Cahill's estimate of what vibrations alone would carry in the same solid fully disordered, at high temperature, and isn't the crystal's.", "An elastically stable crystal can still have unstable vibrations.", "The remaining notes are on the crystal's structure and ground state.", "The gap of a halide in r²SCAN is typically 25 to 35% too narrow, by our tests."], "structure": {"cell": {"a": 13.57, "b": 5.198, "c": 14.58, "beta": 92.08}, "sites": [["Ba", "8f", 0.192, 0.4618, 0.1179], ["Ca", "4e", 0, 0.938, 0.25], ["Mg", "4a", 0, 0, 0], ["Al", "8f", 0.116, 0.4949, 0.3785], ["F", "8f", 0.0072, 0.4403, 0.6592], ["F", "8f", 0.0663, 0.0522, 0.1192], ["F", "8f", 0.0783, 0.3124, 0.4765], ["F", "8f", 0.1124, 0.2114, 0.9492], ["F", "8f", 0.1271, 0.218, 0.3063], ["F", "8f", 0.1587, 0.3017, 0.7847], ["F", "8f", 0.2406, 0.459, 0.422]], "relaxed_in": "r²SCAN", "starting_structure": "a measured one from the Crystallography Open Database"}, "values": {"bulk_modulus_GPa": 72.6, "shear_modulus_GPa": 35.0, "young_modulus_GPa": 90.4, "poisson_ratio": 0.29, "elastically_stable": true, "elastic_constants_GPa": {"C11": 115, "C12": 54.1, "C13": 41.2, "C22": 124, "C23": 44.3, "C33": 135, "C44": 35.3, "C55": 28.1, "C66": 35.9, "C15": -2.2, "C25": -1.7, "C35": 4.9, "C46": -2.7}, "density_g_per_cm3": 4.26, "hydrostatic_bulk_modulus_GPa": 72.6, "bulk_modulus_bounds_GPa": [72.6, 72.6], "shear_modulus_bounds_GPa": [34.4, 35.5], "universal_anisotropy_index": 0.16, "bulk_over_shear_modulus": 2.08, "young_moduli_along_x_y_z_GPa": [87.0, 93.6, 113], "linear_compressibilities_along_x_y_z_per_TPa": [5.12, 4.22, 4.46], "longitudinal_sound_speed_km_per_s": 5.29, "transverse_sound_speed_km_per_s": 2.87, "mean_sound_speed_km_per_s": 3.2, "debye_temperature_K": 406, "minimum_lattice_thermal_conductivity_W_per_m_K": 1.1}, "measured": ["Measured: density 4.18 g/cm³ (usovite, measured specific gravity).", "Measured: density 4.26 g/cm³ (usovite, calculated from X-ray cell)."], "ground_state": {"method": "r²SCAN", "program": "dft", "energy_above_hull_meV_per_atom": 0, "magnetic_order": "none"}, "run_times": {"this_property": ["r²SCAN relaxation in a fixed cell for the elastic constants, 9 runs (40 atoms, 40 k-points): from 25 s (3 steps) to 58 s (6 steps) on 16 vCPUs (AMD EPYC), summing to 6.1 min."]}}